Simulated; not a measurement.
{"formula": "Ba4SrAg5", "space_group": "P4/mmm", "property": "plasma frequency and Fermi velocity", "method": {"name": "r²SCAN", "program": "The DFT code and BoltzTraP2 26.3.1", "known_error": "In our tests on 28 metals, its plasma frequencies missed the measured ones by 13% in the median and were mostly too high, most of all in the magnets Fe and FeSn, at 1.7 and 2.6 times the measured."}, "notes": ["BoltzTraP2 interpolated the bands from 2760 irreducible k-points. The sums over the Fermi surface are at 300 K, without spin–orbit coupling. The plasma frequency is Drude's, unscreened. All electrons are taken to have one mean free path λ, which isn't calculated. Correlations that make electrons heavier are left out."], "values": {"plasma_frequency_eV": 4.07, "rms_fermi_velocity_1e5_m_per_s": 4.81, "resistivity_times_mean_free_path_1e-16_ohm_m2": 15.6, "lowest_plasma_frequency_eV": 4.02, "highest_plasma_frequency_eV": 4.09, "resistivity_times_mean_free_path_along_best_axis_1e-16_ohm_m2": 14.6, "resistivity_times_mean_free_path_along_worst_axis_1e-16_ohm_m2": 17.9}, "structure": {"cell": {"a": 4.046, "c": 20.213}, "sites": [["Ba", "2g", 0, 0, 0.1951], ["Ba", "2g", 0, 0, 0.3983], ["Sr", "1a", 0, 0, 0], ["Ag", "1d", 0.5, 0.5, 0.5], ["Ag", "2h", 0.5, 0.5, 0.0878], ["Ag", "2h", 0.5, 0.5, 0.297]], "relaxed_in": "r²SCAN", "starting_structure": "a calculated one from the Alexandria database"}, "ground_state": {"method": "r²SCAN", "program": "dft", "energy_above_hull_meV_per_atom": 45, "magnetic_order": "none"}, "notes_on_the_results": {"notes": ["The plasma frequency is 4.09 eV in the ab plane and 4.02 along c, with a root mean square of 4.07. On their own k-mesh, these sums have 0.91 states per eV and atom at the Fermi level.", "The resistivity times λ is 14.6 × 10⁻¹⁶ Ω m² in the ab plane and 17.9 along c, with a harmonic mean of 15.6."]}, "run_times": {"this_property": ["r²SCAN single point with band energies (10 atoms, 128 k-points, bands at 40 k-points): 23 s on 4 vCPUs (AMD EPYC).", "r²SCAN single point with band energies, 13 runs (10 atoms, 128 k-points): from 12 s (bands at 84 k-points) to 33 s (bands at 920 k-points) on 16 vCPUs (AMD EPYC), summing to 5.3 min.", "BoltzTraP2, band interpolation and Boltzmann transport, 6 runs (10 atoms): from 6 s (8 bands, 180 irreducible k-points) to 65 s (9 bands, 2,760 irreducible k-points) on 4 vCPUs (AMD EPYC), summing to 1.8 min.", "Together these used 93 vCPU-minutes."]}}